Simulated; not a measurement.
{"formula": "Sr4IrZn3", "space_group": "Pmm2", "property": "orbital make-up of the electronic states", "method": {"name": "r²SCAN, with Löwdin's projections of the states", "program": "our DFT code", "known_error": "In our tests on 61 crystals, our DFT code and VASP agreed within 0.05 eV on a centre and 1 point on a share nine times in ten, but another choice of orbitals often changes a share by 10 to 60% of itself, and typically moves a centre by 0.1 eV, or by 0.3 for an early metal's d and 0.7 for a metal's p."}, "notes": ["Our DFT code projects the states on free atoms' orbitals, made orthogonal by Löwdin's method, and our own script averages over energy, so counts and shares are approximate.", "A shell's centre is the mean energy of the middle 80% of its filled states, over all its element's atoms, and its marks are the means around their 10% and 90% points. Its count includes its share of the bonds, so a formally empty shell has one too.", "In our tests against measurement (in arXiv:1505.05245 and arXiv:2007.11150), r²SCAN put the d states of Zn and Cd 1.6 to 3.2 eV too high.", "Energies are from the Fermi level, and states are counted down to −12 eV, or −17 for Zn 3d. A shell may have gaps between its marks, so its centre is a mean and needn't be a level. Weight in a distant band can pull a mark far out, and the centre too.", "Densities of states are of both spins, and are converged to about 5%, except beside narrow peaks and in dips. Those at the Fermi level are averaged over about 0.1 eV, so beside a steep edge they take in its tail.", "The rest of the states lies in shells that aren't named, such as most elements' outer s, or in no orbital, as between the atoms. Most metals' empty p shells aren't projected on, so their neighbours' counts and shares take in part of that weight.", "The empty d shell of Sr is projected on for the shares, and not for the counts.", "The d shell of Sr is wide enough to take in part of the neighbours' states, so its weight at the Fermi level can be too high.", "These states are calculated without spin–orbit coupling, which would split Ir 5d."], "structure": {"cell": {"a": 4.448, "b": 4.578, "c": 11.604}, "sites": [["Sr", "1a", 0, 0, 0], ["Sr", "1b", 0, 0.5, 0.4606], ["Sr", "1c", 0.5, 0, 0.6924], ["Sr", "1d", 0.5, 0.5, 0.1982], ["Ir", "1a", 0, 0, 0.2829], ["Zn", "1b", 0, 0.5, 0.7848], ["Zn", "1c", 0.5, 0, 0.3838], ["Zn", "1d", 0.5, 0.5, 0.8947]], "relaxed_in": "r²SCAN", "starting_structure": "a calculated one from the Alexandria database"}, "values": {"filled_shells": {"Ir 5d": {"electrons_per_atom": 8.8, "centre_eV": -1.78, "lower_mark_eV": -2.6, "upper_mark_eV": -1.0}, "Zn 3d": {"electrons_per_atom": 10.0, "centre_eV": -7.28, "lower_mark_eV": -7.6, "upper_mark_eV": -7.0}}, "states_at_the_fermi_level_per_eV_per_atom": 0.62, "mean_states_per_eV_per_atom_in_ranges_from_the_fermi_level": {"−1.5 to 0 eV": 0.61, "−0.3 to 0 eV": 0.62, "0 to 0.3 eV": 0.6, "0 to 1.5 eV": 0.77}, "shares_at_the_fermi_level_percent": {"Sr 4d": 54, "Ir 5d": 7, "the rest": 39}, "states_at_the_fermi_level_per_eV_per_atom_of_its_element": {"Sr 4d": 0.67, "Ir 5d": 0.36, "Zn 3d": 0.008}}, "ground_state": {"method": "r²SCAN", "program": "our DFT code", "energy_above_hull_meV_per_atom": 27, "magnetic_order": "none"}, "notes_on_the_results": {"notes": ["Within 1.5 eV of the Fermi level the density of states, per eV and atom and averaged over about 0.1 eV, is highest (1.26) at the lower end of that range. Within 1.5 eV of the Fermi level it is lowest (0.37) at −1.15 eV."]}, "run_times": {"this_property": ["Our DFT code, r²SCAN single point with density of states, 2 runs (8 atoms, 192 k-points, 1,260-point k-mesh for the density of states): 41 to 55 s each on 16 vCPUs (AMD EPYC).", "Of these, the runs added for the analysis of the shells (methods run: r²SCAN) used 15 vCPU-minutes.", "Of these, the runs added for the analysis of the Fermi level (methods run: r²SCAN) used 11 vCPU-minutes.", "A calculation may also rest on runs that weren't added for it."]}}